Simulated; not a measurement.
{"formula": "Tl4CaMn3F12", "space_group": "Im-3m", "property": "relaxed structure and formation energy", "method": {"name": "r²SCAN+U (U = 1.7 eV on Mn)", "program": "our DFT code", "known_error": "On oxides and halides with a U in our tests, it missed measured formation enthalpies by 0.03 eV per atom and volumes by 1% on average. Its competing phases and elements may have used any of our builds. Put on one zero, their energies agreed within 0.13 meV per atom in nine of ten, but about one magnetic run in fifty ended in another state."}, "notes": ["A learned potential took the relaxation's first steps, and DFT finished it. No distortion of lower symmetry was looked for, except any that an order of spins or orbitals brings, so the crystal may be unstable against one.", "The values with spin–orbit coupling rest on a further run, with no atom moved and the spins started along c. All the others leave it out. In our tests on six compounds, our DFT code and VASP differed by 0.01 eV per atom on average in the coupling's effect on the formation energy.", "The hull is built from a list of measured and predicted phases of these elements, in the same method. Most of those were relaxed by a learned potential and then loosely by DFT, which in a few left the potential's cell as it was.", "The energies of the metals with a U, and of O₂, F₂ and Cl₂, each have a shift that is fitted to measured formation enthalpies.", "In our tests on fluorides of Cr and Co, the method favoured the metal's higher valence by about 0.2 eV per metal atom, which bears on the energy above the hull.", "A label such as F1 counts that element's sites, in the structure's order.", "The formation energy is relative to hcp Tl, fcc Ca, Mn's fitted energy and F₂'s fitted energy.", "Our list of phases has no other structure of this formula, so none was compared.", "In our tests on five chlorides and bromides, the gap in r²SCAN with a U was up to 1.5 eV too narrow. We have tested no fluoride, whose gap may be several eV too narrow.", "With spin–orbit coupling a gap in r²SCAN+U is usually too narrow, so it needn't be nearer the real one than the gap without.", "r²SCAN+U can choose the wrong magnetic order, or give one to a crystal that really has none."], "caution": "Some of these results are doubtful; see the notes after them.", "structure": {"cell": {"a": 8.585}, "sites": [["Tl", "8c", 0.25, 0.25, 0.25], ["Ca", "2a", 0, 0, 0], ["Mn", "6b", 0, 0.5, 0.5], ["F", "12d", 0.25, 0, 0.5], ["F", "12e", 0.2579, 0, 0]], "relaxed_in": "r²SCAN+U (U = 1.7 eV on Mn)", "before_relaxation": {"source": "a calculated one from the Alexandria database", "space_group": "Im-3m", "cell": {"a": 8.722}, "sites": [["Tl", "8c", 0.25, 0.25, 0.25], ["Ca", "2a", 0, 0, 0], ["Mn", "6b", 0, 0.5, 0.5], ["F", "12d", 0.25, 0, 0.5], ["F", "12e", 0.2575, 0, 0]]}}, "values": {"formation_energy_eV_per_atom": -2.752, "energy_above_hull_meV_per_atom": 12, "band_gap_eV": 3.06, "density_g_per_cm3": 6.56, "volume_Å3_per_atom": 15.82, "magnetic_order": "antiferromagnetic", "kind_of_order_is_decided_in_this_method": true, "net_moment_μB_per_formula_unit": 0.0, "formation_energy_with_spin_orbit_eV_per_atom": -2.711, "band_gap_with_spin_orbit_eV": 2.84, "dimensions_of_bonding": 3, "is_polar": false, "nearest_neighbours_Å": {"Mn–F": 2.08, "Ca–F": 2.21, "Tl–F": 3.04}, "neighbours": {"Tl": "12 F at 3.04 Å [TlF₁₂ cuboctahedron]", "Ca": "6 F at 2.21 Å [CaF₆ octahedron]", "Mn": "6 F (2 at 2.08 and 4 at 2.15 Å) [MnF₆ octahedron]", "F1": "2 Mn at 2.15 Å (180° apart) and 4 Tl at 3.04 Å", "F2": "1 Mn at 2.08 Å, 1 Ca at 2.21 Å and 4 Tl at 3.04 Å"}, "shortest_distances_of_other_pairs_Å": {"Tl–Ca": 3.72, "Tl–Mn": 3.72}, "lowest_mixture_of_other_formulas": [{"formula": "TlMnF3", "space_group": "Pm-3m", "share_of_atoms": 0.75, "formation_energy_eV_per_atom": -2.581, "structure_is_from": "the Materials Project"}, {"formula": "CaF2", "space_group": "Fm-3m", "share_of_atoms": 0.15, "formation_energy_eV_per_atom": -4.259, "structure_is_from": "the Materials Project"}, {"formula": "TlF", "space_group": "Pbcm", "share_of_atoms": 0.1, "formation_energy_eV_per_atom": -1.893, "structure_is_from": "the Materials Project"}], "energy_above_that_mixture_meV_per_atom": 12}, "notes_on_the_results": {"notes": ["Through its 12 F, Tl shares faces with 6 Tl, 2 Ca and 6 Mn, and corners with 12 Tl. Through its 6 F, Ca shares faces with 8 Tl, and corners with 6 Mn. Through its 6 F, Mn shares faces with 8 Tl, and corners with 2 Ca and 4 Mn (Mn–F–Mn 180°).", "Occupations of the d shells' natural orbitals, out of 1 for each spin, with U = 1.7 eV on Mn: Mn, majority 1.00 × 3, 0.99 × 2 and minority 0.07 × 2, 0.02 × 3.", "Whether the band gap is direct is left open, since the calculated cell, of 40 atoms, is nearly 8 copies of a smaller one, whose bands it folds together.", "Its band edges weren't searched for again with spin–orbit coupling, so its gap with that may be too wide."]}, "run_times": {"relaxation_and_ground_state": ["The learned potential PET-OMat, first guess at the structure, which DFT may not use (20 atoms): 8 s on 4 vCPUs (AMD EPYC).", "Our DFT code, r²SCAN+U single point, 6 runs (spin-polarised): from 15 s (20 atoms, 3×3×3 k-mesh, light settings) to 39 s (40 atoms, 16 k-points, light settings) on 4 vCPUs (Intel Xeon), summing to 2.3 min.", "Our DFT code, r²SCAN+U relaxation (20 atoms, 3×3×3 k-mesh, spin-polarised, 5 steps): 35 s on 4 vCPUs (Intel Xeon).", "Our DFT code, r²SCAN+U relaxation, 3 runs (spin-polarised): from 10 s (20 atoms, 108 k-points, 2 steps) to 36 s (40 atoms, 54 k-points, 4 steps) on 16 vCPUs (Intel Xeon), summing to 67 s.", "Our DFT code, r²SCAN+U single point with band energies, 3 runs (40 atoms, spin-polarised): from 28 s (3×3×3 k-mesh, bands at 10 k-points) to 51 s (54 k-points, bands at 26 k-points) on 16 vCPUs (Intel Xeon), summing to 1.9 min.", "Our DFT code, r²SCAN+U+SOC single point with band energies (40 atoms, 3×3×3 k-mesh, bands at 10 k-points): 68 s on 16 vCPUs (Intel Xeon).", "Together these used 79 vCPU-minutes."]}}